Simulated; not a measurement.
{"formula": "MgS", "space_group": "R3m", "property": "surface energy and band edges", "of": {"face": "(0 1 -1 2)", "terminations": ["half a plane of S, with Mg at 0.57 Å, S at 0.92 Å and Mg at 1.26 Å beneath it as cut", "half a plane of S, with Mg at 0.35 Å, S at 0.92 Å, Mg at 1.27 Å and S at 1.61 Å beneath it as cut"]}, "method": {"name": "r²SCAN on a slab, with HSE06 for the band edges that are marked so", "program": "dft", "known_error": "In our tests on ten faces, ionisation energies were on average 0.4 eV off in HSE06 and 0.8 in r²SCAN, and up to 1.1 and 1.7 too low (MgO), and seven faces' affinities 0.3 and 0.4 eV off on average, and up to 0.9 and 1.2; the surface energy is untested."}, "notes": ["The band edges are the crystal's own, and leave out the face's states in the gap, which either side may hold.", "The cut leaves half of one plane on each side, and a face that ends in a whole plane can have very different values.", "The cut breaks 9.1 Mg–S (2.45 to 2.46 Å) bonds per nm², for the two new faces together.", "The slab's two sides differ, so its energy and stress are their means, and any pair of numbers is in the order of the terminations.", "The slab is bare and stoichiometric. A learned potential (PET-OMat) chose its cut and starting positions, from which r²SCAN relaxed it, with its middle held. A reconstruction may have been missed.", "The remaining notes are on the crystal's structure and ground state.", "The gap in r²SCAN is typically 20 to 30% too narrow, by our tests."], "caution": "Some of these results are doubtful; see the notes after them.", "values": {"mean_surface_energy_J_per_m2": 0.82, "ionisation_energy_eV": [6.74, 7.0], "electron_affinity_eV": [2.59, 2.86], "ionisation_energy_hse06_eV": [7.13, 7.4], "electron_affinity_hse06_eV": [2.59, 2.87], "filled_surface_states_above_valence_top_eV": 1.88, "empty_surface_states_below_conduction_bottom_eV": 0.26, "mean_tensile_surface_stress_averaged_over_directions_N_per_m": -0.1, "outer_atoms_move_out_from_slab_middle_A": [{"S": 0.17}, {"S": 0.17}]}, "structure": {"cell": {"a": 4.022, "c": 48.572}, "sites": [["Mg", "3a", 0, 0, 0], ["Mg", "3a", 0, 0, 0.1332], ["Mg", "3a", 0, 0, 0.2663], ["Mg", "3a", 0, 0, 0.3999], ["Mg", "3a", 0, 0, 0.5331], ["S", "3a", 0, 0, 0.0505], ["S", "3a", 0, 0, 0.1837], ["S", "3a", 0, 0, 0.317], ["S", "3a", 0, 0, 0.4505], ["S", "3a", 0, 0, 0.5836]], "relaxed_in": "r²SCAN", "starting_structure": "a calculated one from the Alexandria database", "slab": {"atoms": 100, "thickness_A": 17.2, "surface_cell": {"a": 8.04, "b": 16.36, "gamma": 90.0}}}, "ground_state": {"method": "r²SCAN", "program": "dft", "energy_above_hull_meV_per_atom": 24, "magnetic_order": "none"}, "notes_on_the_results": {"notes": ["Relaxing forms new Mg–S bonds of 2.44 Å in place of severed ones.", "It moves Mg atoms by up to 1.3 Å, so the values are of a face that has rearranged, and may no longer end as it was cut.", "Another cut of this face gives 0.76 J/m², as the mean of its two sides.", "The remaining notes are on the crystal's structure and ground state.", "The crystal lies 24 meV per atom above another structure of this formula, a measured one (COD 9008672) in space group Fm-3m."]}, "run_times": {"this_property": ["The learned potential PET-OMat, first guess at the structure, which DFT may not use (10 atoms): 7 s on 4 vCPUs (AMD EPYC).", "The learned potential PET-OMat, screening and relaxations of candidate slabs, 5 runs (at most 128 atoms): from 62 s (1 face) to 5.1 min (14 faces) on 16 vCPUs (AMD EPYC), summing to 11 min.", "r²SCAN relaxation in a fixed cell, 6 runs (cell with vacuum): from 12 s (60 atoms, 3 k-points, 4 steps) to 74 s (100 atoms, 2 k-points, 5 steps) on 16 vCPUs, summing to 3.5 min.", "r²SCAN single point, 24 runs: from 8 s (60 atoms, 2 k-points, cell with vacuum) to 6.0 min (100 atoms, 28 k-points, cell with vacuum) on 16 vCPUs, summing to 33 min.", "r²SCAN single point, 6 runs: from 14 s (10 atoms, 72 k-points) to 45 s (60 atoms, 2 k-points, cell with vacuum) on 4 vCPUs (Intel Xeon), summing to 2.8 min.", "r²SCAN single point with band energies, 3 runs (6 k-points, bands at 17 k-points, cell with vacuum): from 1.8 min to 5.3 min (both of those: 100 atoms) on 16 vCPUs, summing to 11 min.", "r²SCAN single point with band energies, 2 runs (10 atoms, bands at 1 k-point): 8 s (25 k-points) and 9 s (49 k-points) on 4 vCPUs (Intel Xeon).", "HSE06 single point with band energies (10 atoms, 25 k-points, bands at 1 k-point): 9 s on 16 vCPUs (Intel Xeon).", "HSE06 single point, 3 runs (60 atoms, 2 k-points, cell with vacuum): 50 s to 1.9 min each on 16 vCPUs, summing to 4.1 min.", "Together these used 17 vCPU-hours.", "These runs were for 8 cuts of its faces together."]}}